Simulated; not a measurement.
{"film": "amorphous Ga–Zn oxide (Ga:Zn = 1:5)", "defect": "an oxygen vacancy", "method": "Plane-wave PAW DFT in VASP 6.6.1, with the potentials In_d, Ga_d_GW, Zn, O and H, at 450 eV, in a periodic amorphous cell of about 72 metal atoms, made self-consistent at the one k-point (¼, ¼, ¼). Each run begins with a rough one in PBEsol, which in a charged cell gives a BRMIX warning, as it starts from neutral atoms. Every run is a single point at a structure that r²SCAN relaxed in our DFT code, in a cell that a learned potential had quenched. A defect's structure is a minimum from a search about one site. It needn't be the lowest there, nor its charge the stable one. The cell has one defect for about 100 O, and a uniform background cancels any charge. Its O are matched to the perfect film's by the least movement, which also names any vacant site, and a distance from the defect is from the nearest of that site and its H. r²SCAN and LAK are meta-GGAs, and HSE06 is a screened hybrid. A hyperfine coupling, as ESR or ENDOR sees it, is between the cell's one unpaired electron and a nucleus, with the atoms at rest, scalar relativity and no spin–orbit coupling. It has an isotropic (Fermi contact) part and a dipolar one, and its principal values include both. The core's polarisation is included for O, and left out for the metals. The nuclear g-factors are 5.586 for ¹H, −0.758 for ¹⁷O, 1.231 for ¹¹⁵In, 1.344 for ⁶⁹Ga and 0.350 for ⁶⁷Zn, from PySCF's table. An atom's spin is that within its own sphere, so the atoms' spins add up to less than one, and H's small sphere holds only about 37% of a neutral H atom's. The spread is the share of the atoms over which the spin lies, by the participation ratio of their spins' sizes. The pattern's standard deviation is that in field of all the ESR lines together, resolved splittings included, from the couplings of all the cell's In, Ga and H, taken as those isotopes, over all directions, at a g of 2 and in a much greater field. It isn't one line's width, and where one nucleus gives most of it, ESR may see separate lines. In, Ga and Zn count as bonded to O within 2.65, 2.35 and 2.5 Å, and to H within 2.45, 2.2 and 2.25, and H to O within 1.3.", "film's_making": "The film is modelled by 7 cubic, periodic and stoichiometric cells of 150 atoms, with no surface and no hydrogen of their own. A learned potential cooled each from a melt, at 30 K/ps from 1,900 to 700 K, at no pressure. Most compositions were cooled more slowly, but those like this one then tend to crystallise. 1 more of this film's cells was dropped for beginning to crystallise. r²SCAN relaxed the cells to zero pressure, though a cube keeps a shear stress of about 1 GPa, and aged them: it put a vacancy (neutral, and +2) or a proton at each O, or a hydride beside each metal atom, relaxed, undid that and relaxed again, and kept any form that was over 0.04 eV lower with no O–O or metal–metal bond. A wider search can still find lower ones. A sputtered or ALD film isn't made so, and its structure may differ.", "known_errors": "Such a form is almost never the stable one, and many sites have none. Of about 2,100, 99% lay over the mean of the two neighbouring charges in HSE06, and a neutral H atom by 1.7 to 3.2 eV. In eight small radicals in r²SCAN, each element's largest principal values were on average within 3% of those of PySCF with all electrons. In another, whose spin lies in a p orbital of O, r²SCAN's isotropic part there was 50% too large, and HSE06's 4%. At a Zn with spin in its d shell, the core's term that is left out can exceed the isotropic coupling. In six defects' cells in r²SCAN, four k-points moved the largest isotropic coupling by at most 3%, though in three the gap closed, so a larger cell, which wasn't tried, might not hold the electron so. LAK's and HSE06's values are at r²SCAN's structure, and would differ at their own. No second code has repeated a film.", "lab_check": "Against the largest principal values at ten nuclei, of interstitial Zn in ZnSe, H in CaF₂, muonium in MgO and the radicals ZnH, GaO and InO, HSE06's median miss was 5%, with eight within 30%, which passes our bars of 15% and three quarters. r²SCAN's was 5%, and LAK's 6%. But the only Ga and In among them, in GaO and InO, were 46 and 68% too small in HSE06, 30 and 44% in r²SCAN, and 10 and 12% in LAK. We found no measured coupling of a vacancy, or in a film.", "series": "Hyperfine couplings: oxygen vacancies in amorphous Ga–Zn oxide (Ga:Zn = 1:5)", "cell": {"name": "cell 2, site 108", "atoms_with_no_defect": "Ga12 Zn60 O78", "side_Å": 12.43, "film's_density_g/cm³": 5.27}, "charge": "+1", "metals_about_the_vacant_site_in_the_perfect_film": "Zn4", "atoms_within_4_Å_of_the_defect_or_described_below,_by_their_numbers_in_this_cell,_xyz_in_Å": "the vacant site: 0.00 0.00 0.00; Zn 16: -0.66 -1.49 -0.83; Zn 69: 2.00 -0.12 -0.66; O 117: 1.70 -0.22 1.43; Zn 20: -0.07 -0.94 2.10; O 108: -1.53 -1.66 0.89; Zn 43: -0.19 0.96 -2.27; O 77: -1.28 -0.70 -2.48; O 100: -3.26 0.40 -0.51; O 81: 0.22 -3.21 -0.88; Zn 27: 2.34 1.55 1.94; O 93: 3.22 1.37 -0.09; O 146: 0.90 -2.61 2.33; Zn 63: -3.40 -0.99 0.73; O 90: 2.67 -1.68 -1.83; O 123: 0.72 2.43 2.72; O 148: -0.32 2.86 -2.36; O 132: 1.51 1.01 -3.27; Zn 14: 1.47 -3.39 0.66; O 114: -1.06 -0.36 3.68; Zn 17: -0.85 1.55 3.50; O 127: -1.01 3.80 0.27; Zn 22: 2.73 -1.66 2.37", "electrons": "one more than O²⁻, OH⁻, H⁻ and H₂ need", "spin's_spread": {"r²SCAN": 0.084, "LAK": 0.082, "HSE06": 0.067}, "atom_with_the_most_spin_in_its_sphere": {"r²SCAN": "Zn 69", "LAK": "Zn 69", "HSE06": "Zn 69"}, "nuclei,_which_are_any_H_and_the_atoms_with_the_most_spin_or_contact_density": [{"nucleus": "⁶⁷Zn of atom 69", "neighbours": "O at 2.01, 2.06 and 2.11 Å; nearest metal Zn at 2.92 Å", "from_the_defect_Å": 2.1, "in_the_perfect_film": "O at 1.82, 1.92 and 1.93 Å; nearest metal Zn at 2.90 Å", "moved_from_there_Å": 1.08, "spin_in_s,_p_and_d": {"r²SCAN": "0.065 0.038 0.007", "LAK": "0.066 0.041 0.006", "HSE06": "0.072 0.041 0.007"}, "isotropic_coupling_MHz": {"r²SCAN": 298, "LAK": 291, "HSE06": 319}, "principal_values_MHz": {"r²SCAN": [289, 293, 312], "LAK": [281, 285, 307], "HSE06": [309, 313, 334]}}, {"nucleus": "¹⁷O of atom 77", "neighbours_(and_how_many_O_each_metal_has)": "Ga at 1.87 Å (4 O), Zn at 1.93 Å (3 O), Zn at 2.00 Å (3 O), Zn at 2.11 Å (4 O)", "from_the_defect_Å": 2.87, "in_the_perfect_film": "Ga at 1.85 Å (4 O), Zn at 1.95 Å (4 O), Zn at 2.05 Å (4 O), Zn at 2.05 Å (4 O)", "moved_from_there_Å": 0.2, "spin_in_s,_p_and_d": {"r²SCAN": "0.008 0.052 0.000", "LAK": "0.008 0.055 0.000", "HSE06": "0.009 0.051 0.000"}, "isotropic_coupling_MHz": {"r²SCAN": -76, "LAK": -76, "HSE06": -81}, "principal_values_MHz": {"r²SCAN": [-65, -66, -96], "LAK": [-66, -66, -96], "HSE06": [-70, -70, -101]}}, {"nucleus": "⁶⁷Zn of atom 16", "neighbours": "O at 1.93, 1.93 and 1.94 Å; nearest metal Zn at 2.88 Å", "from_the_defect_Å": 1.83, "in_the_perfect_film": "O at 1.92, 1.95, 1.96 and 2.05 Å; nearest metal Zn at 2.78 Å", "moved_from_there_Å": 0.26, "spin_in_s,_p_and_d": {"r²SCAN": "0.019 0.025 0.015", "LAK": "0.017 0.025 0.016", "HSE06": "0.022 0.028 0.013"}, "isotropic_coupling_MHz": {"r²SCAN": 86, "LAK": 76, "HSE06": 96}, "principal_values_MHz": {"r²SCAN": [79, 82, 99], "LAK": [67, 71, 89], "HSE06": [88, 91, 109]}}, {"nucleus": "⁶⁷Zn of atom 43", "neighbours": "O at 1.91, 1.98 and 2.00 Å; nearest metal Zn at 2.84 Å", "from_the_defect_Å": 2.47, "in_the_perfect_film": "O at 1.95, 2.02, 2.05 and 2.12 Å; nearest metal Zn at 2.86 Å", "moved_from_there_Å": 0.41, "spin_in_s,_p_and_d": {"r²SCAN": "0.016 0.021 0.014", "LAK": "0.015 0.021 0.015", "HSE06": "0.019 0.023 0.013"}, "isotropic_coupling_MHz": {"r²SCAN": 72.1, "LAK": 63.1, "HSE06": 80.0}, "principal_values_MHz": {"r²SCAN": [65.1, 68.1, 83.2], "LAK": [55.4, 58.5, 75.3], "HSE06": [72.9, 75.6, 91.6]}}, {"nucleus": "¹⁷O of atom 117", "neighbours_(and_how_many_O_each_metal_has)": "Zn at 1.95 Å (4 O), Zn at 2.00 Å (4 O), Zn at 2.02 Å (4 O), Zn at 2.11 Å (3 O)", "from_the_defect_Å": 2.23, "in_the_perfect_film": "Zn at 1.90 Å (3 O), Zn at 1.93 Å (3 O), Zn at 1.95 Å (5 O), Zn at 2.04 Å (5 O)", "moved_from_there_Å": 1.25, "spin_in_s,_p_and_d": {"r²SCAN": "0.007 0.038 0.000", "LAK": "0.007 0.041 0.000", "HSE06": "0.008 0.036 0.000"}, "isotropic_coupling_MHz": {"r²SCAN": -65.6, "LAK": -65.7, "HSE06": -68.2}, "principal_values_MHz": {"r²SCAN": [-58.2, -58.4, -80.1], "LAK": [-58.3, -58.7, -80.2], "HSE06": [-60.8, -61.0, -82.9]}}, {"nucleus": "⁶⁷Zn of atom 22", "neighbours": "O at 1.95, 2.00, 2.05 and 2.07 Å; nearest metal Zn at 2.74 Å", "from_the_defect_Å": 3.98, "in_the_perfect_film": "O at 1.95, 1.96, 2.06, 2.12 and 2.31 Å; nearest metal Zn at 2.87 Å", "moved_from_there_Å": 0.29, "spin_in_s,_p_and_d": {"r²SCAN": "0.003 0.002 0.001", "LAK": "0.003 0.002 0.001", "HSE06": "0.003 0.002 0.001"}, "isotropic_coupling_MHz": {"r²SCAN": 12.7, "LAK": 11.2, "HSE06": 11.2}, "principal_values_MHz": {"r²SCAN": [12.1, 12.4, 13.6], "LAK": [10.6, 10.9, 12.2], "HSE06": [10.7, 10.9, 11.9]}}], "ESR_pattern's_standard_deviation_mT": {"whole": {"r²SCAN": 1.8, "LAK": 1.4, "HSE06": 1.6}, "without_the_nucleus_that_adds_most": {"r²SCAN": 0.7, "LAK": 0.5, "HSE06": 0.5}}, "run_times": ["r²SCAN single point with spin, and hyperfine couplings, in VASP (149 atoms): 1,179 s on 16 vCPUs (AMD EPYC).", "LAK single point with spin, and hyperfine couplings, in VASP (149 atoms): 1,597 s on 16 vCPUs (AMD EPYC).", "HSE06 single point with spin, and hyperfine couplings, in VASP (149 atoms): 3,338 s on 32 vCPUs (AMD EPYC)."]}